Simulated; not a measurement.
{"formula": "CaTaAsO6", "space_group": "P-31c", "property": "phonon spectrum", "method": {"name": "harmonic phonons by finite displacements in r²SCAN", "program": "The DFT code for the forces and phonopy 4.13 for the interpolation, with our own scripts for the force constants and sums", "known_error": "In our tests of r²SCAN on insulators without moments, the highest optical frequency at Γ, without any longitudinal shift, was typically 1.3% from the measured one (91 crystals) and the entropy at 298 K 1.2% (62), with nine in ten within about 6 and 4%, but one soft polar mode was 30% too low."}, "notes": ["The force constants are from frozen waves at 4 distinct wavevectors, on a superlattice that is at least 10 Å across.", "The LO–TO splitting is from Born charges and ε∞ found by perturbation theory with r²SCAN.", "The sums over the modes are given whether or not the crystal survives to each temperature, and leave out anharmonicity and thermal expansion.", "An instability between the calculated wavevectors could be missed, as could a weak one to a uniform strain.", "The Debye temperature is that of a Debye spectrum with the same mean frequency, and can lie far from the usual one, which rests on the sound waves.", "The dispersion's lines are in the reciprocal axes of the conventional cell, and run from Γ up to the wave that doubles the primitive cell. A point with * is interpolated, which is least sure for the lowest branches, and can make a real mode imaginary. At ζ = 0 the longitudinal modes have their shift for that direction.", "The values leave out spin–orbit coupling.", "The remaining notes are on the crystal's structure and ground state.", "In a wide-gap oxide of Ti, V, Nb, Ta, Mo or W, the gap in r²SCAN is typically 0 to 15% below the measured edge of absorption, by our tests."], "values": {"has_imaginary_modes": false, "highest_frequency_cm-1": 774, "optical_frequencies_at_gamma_cm-1": [67, 67, 77, 81, 124, 169, 169, 188, 188, 197, 217, 217, 239, 239, 273, 273, 275, 279, 279, 287, 288, 334, 353, 364, 364, 370, 370, 480, 480, 487, 487, 490, 490, 504, 504, 549, 570, 579, 579, 581, 581, 611, 661, 661, 667, 667, 673, 677, 711, 762, 765], "frequencies_at_zone_boundary_cm-1": {"M": [31, 66, 74, 86, 124, 136, 141, 166, 176, 177, 183, 188, 203, 207, 221, 226, 241, 244, 254, 282, 293, 296, 301, 311, 319, 326, 349, 353, 404, 425, 460, 463, 494, 500, 509, 522, 533, 550, 558, 565, 567, 595, 619, 637, 637, 644, 652, 671, 672, 691, 703, 707, 770, 770], "A": [45, 45, 45, 45, 65, 65, 105, 105, 179, 179, 179, 179, 228, 228, 228, 228, 252, 252, 276, 276, 276, 276, 302, 302, 345, 345, 367, 367, 367, 367, 483, 483, 483, 483, 497, 497, 497, 497, 574, 574, 580, 580, 580, 580, 664, 664, 664, 664, 675, 675, 714, 714, 764, 764], "L": [60, 60, 73, 73, 128, 128, 157, 157, 174, 174, 188, 188, 211, 211, 212, 212, 244, 244, 270, 270, 296, 296, 309, 309, 318, 318, 351, 351, 415, 415, 462, 462, 497, 497, 516, 516, 543, 543, 552, 552, 587, 587, 623, 623, 647, 647, 657, 657, 686, 686, 704, 704, 769, 769]}, "dispersion_cm-1": {"(ζ, 0, 0)": {"ζ = 0": [0, 0, 0, 67, 67, 77, 81, 124, 169, 169, 188, 194, 197, 217, 221, 239, 239, 273, 275, 279, 279, 287, 288, 309, 334, 353, 364, 370, 370, 396, 480, 487, 487, 489, 490, 504, 504, 549, 570, 577, 579, 581, 581, 611, 658, 661, 667, 667, 673, 677, 711, 736, 762, 765], "ζ = 1/4*": [39, 48, 63, 79, 102, 113, 121, 124, 171, 175, 179, 181, 197, 214, 228, 229, 238, 252, 268, 280, 286, 303, 304, 309, 322, 339, 358, 367, 399, 415, 464, 469, 492, 495, 497, 515, 543, 549, 555, 562, 581, 584, 586, 628, 651, 653, 659, 669, 673, 683, 703, 723, 766, 772], "ζ = 1/2": [31, 66, 74, 86, 124, 136, 141, 166, 176, 177, 183, 188, 203, 207, 221, 226, 241, 244, 254, 282, 293, 296, 301, 311, 319, 326, 349, 353, 404, 425, 460, 463, 494, 500, 509, 522, 533, 550, 558, 565, 567, 595, 619, 637, 637, 644, 652, 671, 672, 691, 703, 707, 770, 770]}, "(ζ, ζ, 0)": {"ζ = 0": [0, 0, 0, 67, 67, 77, 81, 124, 169, 169, 188, 194, 197, 217, 221, 239, 239, 273, 275, 279, 279, 287, 288, 309, 334, 353, 364, 370, 370, 396, 480, 487, 487, 489, 490, 504, 504, 549, 570, 577, 579, 581, 581, 611, 658, 661, 667, 667, 673, 677, 711, 736, 762, 765], "ζ = 1/3*": [64, 64, 117, 119, 132, 132, 137, 137, 168, 168, 199, 208, 208, 208, 216, 223, 230, 230, 266, 266, 292, 292, 313, 313, 325, 329, 349, 349, 404, 422, 471, 472, 502, 502, 505, 507, 536, 536, 549, 549, 579, 608, 625, 625, 636, 636, 656, 656, 689, 690, 708, 708, 770, 770], "ζ = 1/2": [31, 66, 74, 86, 124, 136, 141, 166, 176, 177, 183, 188, 203, 207, 221, 226, 241, 244, 254, 282, 293, 296, 301, 311, 319, 326, 349, 353, 404, 425, 460, 463, 494, 500, 509, 522, 533, 550, 558, 565, 567, 595, 619, 637, 637, 644, 652, 671, 672, 691, 703, 707, 770, 770]}, "(0, 0, ζ)": {"ζ = 0": [0, 0, 0, 67, 67, 77, 98, 124, 169, 169, 188, 188, 217, 217, 238, 239, 239, 273, 273, 275, 279, 279, 287, 310, 334, 353, 364, 364, 370, 370, 480, 480, 487, 487, 490, 490, 504, 504, 570, 578, 579, 579, 581, 581, 661, 661, 667, 667, 673, 677, 711, 717, 762, 765], "ζ = 1/4*": [24, 24, 37, 61, 61, 76, 99, 117, 172, 172, 186, 186, 220, 220, 236, 236, 242, 266, 274, 274, 278, 278, 293, 308, 338, 351, 365, 365, 369, 369, 481, 481, 486, 486, 492, 492, 501, 501, 571, 577, 580, 580, 580, 580, 662, 662, 666, 666, 674, 676, 712, 716, 762, 765], "ζ = 1/2": [45, 45, 45, 45, 65, 65, 105, 105, 179, 179, 179, 179, 228, 228, 228, 228, 252, 252, 276, 276, 276, 276, 302, 302, 345, 345, 367, 367, 367, 367, 483, 483, 483, 483, 497, 497, 497, 497, 574, 574, 580, 580, 580, 580, 664, 664, 664, 664, 675, 675, 714, 714, 764, 764]}}, "density_of_states": {"bin_width_cm-1": 40, "percent_of_modes": [0, 5, 4, 5, 8, 9, 6, 8, 6, 2, 3, 4, 8, 6, 5, 4, 9, 6, 0, 4]}, "mean_frequency_cm-1": 393, "mean_frequency_by_element_cm-1": {"Ca": 198, "Ta": 167, "As": 305, "O": 478}, "debye_temperature_of_the_mean_frequency_K": 754, "widest_gap_cm-1": 35, "branch_groups": [{"branches": 30, "range_cm-1": [0, 425], "kinetic_energy_percent": {"O": 46, "Ca": 20, "Ta": 19, "As": 16}}, {"branches": 22, "range_cm-1": [460, 736], "kinetic_energy_percent": {"O": 92}}, {"branches": 2, "range_cm-1": [762, 774], "kinetic_energy_percent": {"O": 98}}], "zero_point_energy_meV_per_atom": 73.1, "vibrational_free_energy_meV_per_atom": {"50 K": 73, "100 K": 71, "200 K": 63, "298 K": 48, "600 K": -33, "1000 K": -194}, "vibrational_entropy_J_per_K_mol_atoms": {"50 K": 1.4, "100 K": 4.5, "200 K": 11.5, "298 K": 17.9, "600 K": 32.5, "1000 K": 44.5}, "isochoric_heat_capacity_J_per_K_mol_atoms": {"50 K": 2.6, "100 K": 6.9, "200 K": 13.9, "298 K": 18.1, "600 K": 22.8, "1000 K": 24.1}, "isochoric_specific_heat_at_298_K_J_per_g_K": 0.417, "mean_on_site_force_constant_N_per_m": {"Ca": 103, "Ta": 523, "As": 546, "O": 247}, "rms_displacement_along_one_axis_at_298_K_Å": {"Ca": 0.088, "Ta": 0.078, "As": 0.067, "O": 0.083}, "rms_displacement_along_one_axis_at_0_K_Å": {"Ca": 0.049, "Ta": 0.031, "As": 0.034, "O": 0.054}, "rms_displacement_by_axis_at_298_K_Å": {"Ca": {"c": 0.076, "perpendicular to c": 0.094}, "Ta": {"c": 0.103, "perpendicular to c": 0.062}, "As": {"c": 0.075, "perpendicular to c": 0.063}, "O": {"c": 0.087, "perpendicular to c": 0.081}}}, "structure": {"cell": {"a": 5.094, "c": 9.964}, "sites": [["Ca", "2b", 0, 0, 0], ["Ta", "2c", "1/3", "2/3", 0.25], ["As", "2d", "2/3", "1/3", 0.25], ["O", "12i", 0.0217, 0.3859, 0.6452]], "relaxed_in": "r²SCAN", "starting_structure": "a calculated one from the Alexandria database"}, "ground_state": {"method": "r²SCAN", "program": "dft", "energy_above_hull_meV_per_atom": 76, "magnetic_order": "none"}, "notes_on_the_results": {"notes": ["The optical frequencies at Γ are without the shift of the longitudinal modes, which takes none above the highest.", "The zone's boundary is listed only where a wave doubles the cell. The softest mode there has 72% of its kinetic energy on Ta, 16% on Ca and 10% on O."]}, "run_times": {"this_property": ["r²SCAN single point (18 atoms, 96 k-points): 33 s on 4 vCPUs (Intel Xeon).", "r²SCAN single point, 47 runs: from 7 s (18 atoms, 96 k-points) to 45 s (36 atoms, 48 k-points) on 16 vCPUs, summing to 13 min.", "r²SCAN DFPT permittivity and Born charges with their ground state (18 atoms, 48 k-points, further k-points of its own for the field's response): 11 s on 16 vCPUs (AMD EPYC).", "phonopy, phonon spectrum and thermal properties from given force constants (18 atoms): 5 s on 4 vCPUs (AMD EPYC).", "phonopy, phonon density of states from given force constants (18 atoms): 3 s on 4 vCPUs (AMD EPYC).", "phonopy, phonon dispersion from given force constants (18 atoms): 2 s on 4 vCPUs (AMD EPYC).", "Together these used 3.6 vCPU-hours."]}}